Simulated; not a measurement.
{"material": "R-3m Bi(0001) on Pm-3m VRh₃(111)", "family": "joints between two conductors", "design": {"substrate": "VRh3", "film": "Bi", "fit": 1}, "method": "One abrupt interface between two stoichiometric slabs in vacuum, at 0 K, with the film strained to the substrate. Indices are on the axes of each space group's standard setting. Each crystal was relaxed beforehand in r²SCAN+rVV10 in VASP. The learned potential PET-MAD ranked its faces and endings, and with D3 chose the arrangement, and but for magnetic metals and some other magnets set the film's thinning and inner displacements and each slab's far face, which DFT holds as they are. r²SCAN+rVV10 in our DFT code (PAW, 480 eV, dipole correction) relaxed up to 6 Å on each side of the interface, and the same atoms of each slab alone, for up to three pairs of endings. The values are those of the pair with the highest work of separation less the cost of its two cuts, which is the potential's less what the bare slabs gain in DFT.", "check_against_measurements": {"summary": "The works were compared with published values for 30 pairs. The 6 pairs of solid elements, whose values rest on estimated surface energies, were 0.27 J/m² off (root mean square), but the 24 of a metal on a carbide, nitride or boride, mostly measured as liquid drops and then raised by 28% (the median by which the solid metals' calculated surface energies exceed their liquids' measured surface tensions), were 1.3 J/m² too high on average, and their differences hardly beat predicting none (1.15 against 1.26 J/m²). The work functions of 41 faces, nearly all of elements, were 0.31 eV off, and 0.11 eV too low on average. Works between other compounds, and the distance, are unchecked. About a fifth of the library was added after this comparison: most of its magnets, ordered alloys and semimetals, every crystal of over 24 atoms, and those with Pr, Nd or a noble gas.", "properties": {"work of separation": {"bar": "missed, with an error in a change of 1.18 J/m², against a bar of 0.45 and 1.44 for predicting no change", "least_change_taken_as_resolved": "1.45 J/m²"}, "contact potential": {"bar": "missed, with an error in a change of 0.41 eV, against a bar of 0.30 and 0.82 for predicting no change", "least_change_taken_as_resolved": "0.45 eV"}}}, "warnings": ["Nothing tests how far the two crystals would react in time, or whether this interface could be grown. Other faces, endings or oxygen contents can give very different values."], "caution": "Some of these results are doubtful; see the notes after them.", "substrate": {"formula": "VRh3", "space_group": "Pm-3m", "lattice_lengths_A": [3.769, 3.769, 3.769], "face": "(111)", "cells_in_the_ending": 1, "outer_planes_before_relaxing": "VRh₃, VRh₃ at 2.2 Å", "on_the_relaxed_bare_face": "each element's outermost atom lies at a depth of 0.0 Å for Rh and 0.2 Å for V", "bare_work_function_eV": 5.16}, "film": {"formula": "Bi", "space_group": "R-3m", "lattice_lengths_A": [4.524, 4.524, 12.052], "face": "(0001)", "cells_in_the_ending": 1, "outer_planes_before_relaxing": "Bi, Bi at 1.6 Å", "note": "The lattice lengths are the unstrained crystal's, and the bare levels the strained film's.", "bare_work_function_eV": 4.26}, "fit": "4 cells of Bi(0001) on 3 of VRh₃(111), with [11-20] along [1-21], in 73.8 Å² and 96 atoms; the film is strained by +2.1% and +2.1% in the plane and −2.6% along its normal", "values": {"work_of_separation_J_per_m2": 1.71, "shortest_distance_across_A": 2.77, "contact_potential_eV": -0.9}, "standard_errors": {}, "definitions": {"work_of_separation_J_per_m2": "The energy to part the interface into two relaxed slabs, with the film still strained.", "shortest_distance_across_A": "The shortest distance between an atom of the substrate and one of the film.", "contact_potential_eV": "The film's work function less the substrate's, on the bare faces that join."}, "search": ["the learned potential PET-MAD, with D3's dispersion, relaxed 32 placings, and has a work of separation of 1.72 J/m² for this one", "VRh₃ ends, before relaxing and in one cell of its face, in VRh₃, VRh₃ at 2.2 Å", "Bi ends, before relaxing and in one cell of its face, in Bi, Bi at 1.6 Å"], "other_endings": [], "bonding": "shortest distance across 2.77 Å (Bi–Rh, the film's atom first); contacts within 1.17 times their covalent radii and 0.7 Å of both atoms' shortest: Bi–Rh 12.2 per nm² at 2.77–2.89 Å, Bi–V 4.1 per nm² at 2.93–3.00 Å", "structure": {"cell_A": [[0.0, 9.233, 0.0], [-7.996, -4.616, 0.0], [0.0, 0.0, 35.84]], "symbols": "V Rh Rh Rh V Rh Rh Rh V Rh Rh Rh V Rh Rh Rh V Rh Rh Rh V Rh Rh Rh V Rh Rh Rh V Rh Rh Rh V Rh Rh Rh V Rh Rh Rh V Rh Rh Rh V Rh Rh Rh V Rh Rh Rh V Rh Rh Rh V Rh Rh Rh V Rh Rh Rh V Rh Rh Rh V Rh Rh Rh Bi Bi Bi Bi Bi Bi Bi Bi Bi Bi Bi Bi Bi Bi Bi Bi Bi Bi Bi Bi Bi Bi Bi Bi", "substrate_atoms": 72, "positions_from_the_learned_potential_A": [[-2.66, 1.54, 6.77], [-6.65, 3.83, 6.62], [-5.33, 1.57, 6.62], [-4.03, 3.84, 6.62], [-5.34, 3.08, 8.64], [-1.33, 0.77, 8.77], [-2.67, 3.09, 8.77], [-4.01, 0.77, 8.77], [-5.33, 0.0, 10.99], [-4.0, 2.31, 10.94], [-2.66, 0.0, 10.94], [-6.67, 2.31, 10.94], [-2.66, 1.54, 13.0], [-6.66, 3.85, 13.1], [-5.34, 1.54, 13.11], [-4.0, 3.84, 13.11], [-5.32, 3.08, 15.39], [-1.33, 0.77, 15.25], [-2.66, 3.06, 15.28], [-3.99, 0.77, 15.26], [-5.3, -0.02, 17.24], [-4.03, 2.27, 17.43], [-5.29, 4.6, 17.43], [-6.67, 2.35, 17.43], [-5.33, -3.08, 6.77], [-1.32, 3.83, 6.62], [-7.99, -3.05, 6.62], [-6.69, -0.77, 6.62], [-0.01, 3.08, 8.64], [-4.0, 5.39, 8.77], [-5.33, -1.53, 8.77], [-6.67, -3.85, 8.77], [-7.99, 4.62, 10.99], [-6.66, -2.31, 10.94], [-5.33, 4.62, 10.94], [-1.34, 2.31, 10.94], [-5.33, 6.16, 13.0], [-1.34, 3.84, 13.11], [-7.99, -3.08, 13.11], [-6.67, -0.76, 13.1], [-7.99, -1.54, 15.41], [-4.0, 5.39, 15.26], [-5.33, -1.55, 15.25], [-6.65, 5.39, 15.28], [-0.02, -0.01, 17.24], [-6.66, -2.29, 17.44], [-0.01, 4.6, 17.44], [-1.3, 2.3, 17.44], [-7.99, 1.54, 6.77], [-3.98, -0.78, 6.62], [-2.66, 6.19, 6.62], [-1.36, -0.77, 6.62], [-2.67, -1.53, 8.64], [-6.66, 0.77, 8.77], [-0.0, 7.7, 8.77], [-1.34, 5.38, 8.77], [-2.66, 4.62, 10.99], [-1.33, 6.92, 10.94], [-8.0, 0.0, 10.94], [-4.0, -2.31, 10.94], [-7.99, 1.54, 13.0], [-4.0, -0.77, 13.1], [-2.67, 6.15, 13.1], [-1.33, -0.77, 13.1], [-2.66, 7.69, 15.45], [-6.67, 0.77, 15.28], [-0.0, 7.69, 15.25], [-1.32, 5.38, 15.26], [-2.65, 4.65, 17.24], [-1.33, 6.91, 17.45], [-2.65, 0.0, 17.45], [-4.0, -2.3, 17.45], [-7.99, -1.53, 29.22], [-5.32, -1.52, 27.67], [-6.66, 5.39, 25.16], [-0.0, 3.08, 23.57], [-5.32, 3.08, 21.44], [-6.7, 5.3, 19.75], [-7.99, 3.09, 29.22], [-5.32, 3.09, 27.67], [-6.66, 0.77, 25.16], [-7.99, 3.07, 23.59], [-5.37, -1.65, 21.3], [-6.55, 0.79, 19.74], [-3.99, 0.78, 29.22], [-1.33, 0.79, 27.67], [-2.66, 7.69, 25.16], [-3.99, 0.78, 23.59], [-1.22, 5.4, 21.29], [-2.67, -1.54, 19.76], [-3.99, 5.4, 29.22], [-1.33, 5.4, 27.67], [-2.66, 3.08, 25.16], [-4.01, 5.39, 23.59], [-1.39, 0.84, 21.3], [-2.71, 3.14, 19.75]], "relaxed_positions_A": [[-2.66, 1.54, 6.77], [-6.65, 3.83, 6.62], [-5.33, 1.57, 6.62], [-4.03, 3.84, 6.62], [-5.34, 3.08, 8.64], [-1.33, 0.77, 8.77], [-2.67, 3.09, 8.77], [-4.01, 0.77, 8.77], [-5.33, 0.0, 10.99], [-4.0, 2.31, 10.94], [-2.66, 0.0, 10.94], [-6.67, 2.31, 10.94], [-2.67, 1.54, 13.02], [-6.66, 3.85, 13.11], [-5.34, 1.54, 13.11], [-4.0, 3.84, 13.11], [-5.32, 3.07, 15.43], [-1.32, 0.77, 15.26], [-2.66, 3.07, 15.29], [-3.99, 0.77, 15.27], [-5.34, -0.01, 17.26], [-4.01, 2.27, 17.44], [-5.28, 4.6, 17.43], [-6.66, 2.34, 17.45], [-5.33, -3.08, 6.77], [-1.32, 3.83, 6.62], [-7.99, -3.05, 6.62], [-6.69, -0.77, 6.62], [-0.01, 3.08, 8.64], [-4.0, 5.39, 8.77], [-5.33, -1.53, 8.77], [-6.67, -3.85, 8.77], [-7.99, 4.62, 10.99], [-6.66, -2.31, 10.94], [-5.33, 4.62, 10.94], [-1.34, 2.31, 10.94], [-5.33, 6.16, 13.02], [-1.33, 3.84, 13.11], [-7.99, -3.07, 13.1], [-6.67, -0.77, 13.1], [-7.99, -1.55, 15.43], [-4.0, 5.38, 15.27], [-5.33, -1.55, 15.26], [-6.66, 5.38, 15.29], [-0.01, 0.01, 17.26], [-6.65, -2.28, 17.44], [-0.02, 4.59, 17.45], [-1.29, 2.29, 17.45], [-7.99, 1.54, 6.77], [-3.98, -0.78, 6.62], [-2.66, 6.19, 6.62], [-1.36, -0.77, 6.62], [-2.67, -1.53, 8.64], [-6.66, 0.77, 8.77], [-0.0, 7.7, 8.77], [-1.34, 5.38, 8.77], [-2.66, 4.62, 10.99], [-1.33, 6.92, 10.94], [-8.0, 0.0, 10.94], [-4.0, -2.31, 10.94], [-8.0, 1.54, 13.02], [-4.0, -0.77, 13.1], [-2.67, 6.16, 13.1], [-1.33, -0.77, 13.1], [-2.65, 7.69, 15.44], [-6.65, 0.77, 15.29], [0.01, 7.69, 15.27], [-1.32, 5.37, 15.26], [-2.66, 4.64, 17.26], [-1.33, 6.92, 17.42], [-2.65, -0.02, 17.43], [-3.98, -2.3, 17.43], [-8.01, -1.5, 29.26], [-5.35, -1.49, 27.71], [-6.69, 5.42, 25.2], [-0.05, 3.06, 23.59], [-5.33, 3.13, 21.56], [-6.64, 5.35, 19.79], [-8.01, 3.12, 29.26], [-5.35, 3.12, 27.71], [-6.69, 0.8, 25.2], [-8.05, 3.06, 23.59], [-5.35, -1.48, 21.37], [-6.69, 0.83, 19.79], [-4.01, 0.81, 29.26], [-1.35, 0.82, 27.71], [-2.69, 7.72, 25.2], [-4.05, 0.75, 23.58], [-1.33, 5.44, 21.4], [-2.69, -1.53, 19.75], [-4.01, 5.43, 29.26], [-1.35, 5.43, 27.71], [-2.69, 3.11, 25.2], [-4.04, 5.37, 23.59], [-1.34, 0.87, 21.3], [-2.77, 3.14, 19.78]], "largest_force_eV_per_A": 0.028}, "notes_on_the_results": {"warnings": ["Bi has few states at its Fermi level, which its faces, strain or doping can therefore move, and it's calculated without spin–orbit coupling."]}, "run_times": ["structure search with the learned potential PET-MAD and D3 (96 atoms): 156 s on 16 vCPUs (AMD EPYC).", "r²SCAN+rVV10 relaxation of a slab in our DFT code, 3 runs (24 to 96 atoms): 19 to 213 s each on 16 vCPUs (AMD EPYC).", "r²SCAN+rVV10 single point of a slab in our DFT code (96 atoms): 322 s on 60 vCPUs (Intel Xeon).", "r²SCAN+rVV10 single point of a slab in our DFT code, 2 runs (24 to 72 atoms): 42 to 110 s each on 16 vCPUs (AMD EPYC)."]}